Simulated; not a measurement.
{"formula": "NaAuF4", "space_group": "I4/mcm", "property": "band gap under pressure", "method": {"name": "r²SCAN, from cells of slightly less and more volume with the shape and atoms relaxed, at 0 K", "program": "dft", "known_error": "In our tests of r²SCAN on nine mostly stiff crystals without moments, the gap's dE/d ln V was on average 1.0 eV from the measured one and its dE/dP 7 meV per GPa, though a soft crystal's error per GPa can be many times that."}, "notes": ["The slopes leave out spin–orbit coupling, which can change them.", "The remaining notes are on the crystal's structure and ground state.", "In our tests on compounds of Rh, Ir, Pd, Pt or Au with oxygen or a halogen, the gap in r²SCAN was typically 30 to 50% narrower than HSE06's, which may itself be too wide."], "caution": "The crystal's structure or ground state is in some doubt; see the notes after the results.", "values": {"gap_slope_with_pressure_meV_per_GPa": -26.2, "gap_slope_with_log_volume_eV": 1.03, "least_direct_gap_slope_with_log_volume_eV": 1.03, "hydrostatic_bulk_modulus_GPa": 39.3}, "structure": {"cell": {"a": 5.614, "c": 10.438}, "sites": [["Na", "4a", 0, 0, 0.25], ["Au", "4d", 0, 0.5, 0], ["F", "16l", 0.1736, 0.6736, 0.1305]], "relaxed_in": "r²SCAN", "starting_structure": "a measured one from the Crystallography Open Database"}, "ground_state": {"method": "r²SCAN", "program": "dft", "energy_above_hull_meV_per_atom": 0, "band_gap_eV": 2.59, "band_gap_with_spin_orbit_eV": 2.55, "magnetic_order": "none"}, "notes_on_the_results": {"notes": ["With 2% less and more volume (steps of 0.02 in ln V), and the shape and atoms relaxed, the pressure changes by +0.83 and −0.74 GPa, which is a bulk modulus of 39.3 GPa. Each 1% of volume changes a by 0.37% and c by 0.26%.", "The r²SCAN gap changes by −21 meV when squeezed and by +20 meV when stretched, so dE/d ln V is 1.03 eV and dE/dP is −26.2 meV per GPa.", "The gap stays direct, so the least direct gap has nearly the same slope.", "The remaining notes are on the crystal's structure and ground state.", "Learned potentials relaxed some other structures of this formula and put them higher, and DFT didn't calculate them, so one may still be lower."]}, "run_times": {"this_property": ["r²SCAN relaxation in a fixed cell, 5 runs (12 atoms, 245 k-points): from 5 s (1 step) to 13 s (4 steps) on 16 vCPUs (AMD EPYC), summing to 43 s.", "r²SCAN single point with band energies, 3 runs (12 atoms, 75 k-points): from 10 s to 11 s (both of those: bands at 38 k-points) on 4 vCPUs (AMD EPYC), summing to 32 s.", "Together these used 14 vCPU-minutes."]}}